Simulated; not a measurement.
{"formula": "CdInAsS", "space_group": "R3m", "property": "dielectric response", "method": {"name": "r²SCAN perturbation theory for the field, and r²SCAN+rVV10 finite displacements for the vibrations, at 0 K", "program": "dft", "known_error": "In our tests against measurements, in r²SCAN, electronic permittivities of main-group and closed-shell compounds were typically 4% too high (65 crystals), and static ones under 20 were 4% off (85, mostly measured at room temperature)."}, "notes": ["In our tests on crystals that have gaps under 1.5 eV and no Pb or Bi, the electronic permittivity was up to 40% off.", "The indices and the reflectance, at normal incidence, hold well below the gap and above the vibrations, and the polarisability is by Clausius and Mossotti's relation. A single permittivity is a mean over directions, and the single index and the reflectance follow from the mean electronic permittivity. The principal indices are listed lowest first, and the birefringence is their spread.", "Tensors have x along a and y in the plane of a and b, and a Born tensor is that of the atom at its site's listed position, with a row for each direction of the field.", "The listed frequencies are harmonic, at Γ and transverse, with each degenerate set given once. Stability away from Γ wasn't calculated.", "The static permittivity is for a cell that keeps its shape, so it leaves out any part from a piezoelectric strain."], "caution": "Some of these results are doubtful; see the notes after them.", "values": {"static_permittivity": 12.1, "electronic_permittivity": 8.55, "ionic_permittivity": 3.53, "refractive_index": 2.92, "principal_refractive_indices": [2.78, 2.993, 2.993], "birefringence": 0.213, "reflectance_below_the_gap": 0.24, "electronic_polarisability_Å3_per_formula_unit": 18.2, "static_permittivity_tensor": [[12.4, 0, 0], [0, 12.4, 0], [0, 0, 11.4]], "electronic_permittivity_tensor": [[8.96, 0, 0], [0, 8.96, 0], [0, 0, 7.73]], "born_charges_e": [{"site": "Cd", "mean": 2.2, "tensor": [[2.1, 0, 0], [0, 2.1, 0], [0, 0, 2.4]]}, {"site": "In", "mean": 2.63, "tensor": [[2.69, 0, 0], [0, 2.69, 0], [0, 0, 2.49]]}, {"site": "As", "mean": -2.21, "tensor": [[-2.46, 0, 0], [0, -2.46, 0], [0, 0, -1.72]]}, {"site": "S", "mean": -2.61, "tensor": [[-2.34, 0, 0], [0, -2.34, 0], [0, 0, -3.17]]}], "infrared_active_frequencies_cm-1": [41, 142, 205, 215, 230, 278], "permittivity_that_each_adds": [0.0, 0.12, 0.51, 1.91, 0.38, 0.6], "other_optical_frequencies_cm-1": [], "highest_polar_longitudinal_frequency_cm-1": 314}, "structure": {"cell": {"a": 4.232, "c": 20.628}, "sites": [["Cd", "3a", 0, 0, 0], ["In", "3a", 0, 0, 0.4981], ["As", "3a", 0, 0, 0.8733], ["S", "3a", 0, 0, 0.3753]], "relaxed_in": "r²SCAN+rVV10", "starting_structure": "a calculated one, made by putting other elements into a structure from the Materials Project or the Crystallography Open Database and relaxing it with the learned potential PET-OMat"}, "ground_state": {"method": "r²SCAN+rVV10", "program": "dft", "energy_above_hull_meV_per_atom": 20, "magnetic_order": "none"}, "notes_on_the_results": {"notes": ["The least direct gap is only 0.53 eV in r²SCAN, whose gaps are usually too narrow, so the electronic permittivity and the figures that follow from it may be too large. In our tests r²SCAN's ε∞ was 7% above measurement in GaAs, but 29% in Cu₂O, whose band edge has d states.", "Of the 3.53 that the ions add to the mean permittivity, 1.91 comes from the vibration at 215 cm⁻¹ (kinetic energy 77% S and 17% Cd), 0.60 from that at 278 cm⁻¹ (85% S and 11% In) and 0.51 from that at 205 cm⁻¹ (73% As, 15% Cd and 12% In). The lowest vibration that adds 0.1 or more is at 142 cm⁻¹ (52% Cd and 42% In), and adds 0.12. The polar vibrations' mean frequency, weighted by what each adds and taken over inverse squares, is 218 cm⁻¹.", "The lowest optical vibration's kinetic energy is 49% Cd, 27% In and 16% As, and the highest one's 85% S and 11% In.", "The remaining notes are on the crystal's structure and ground state.", "At its size, the gap in r²SCAN+rVV10 is typically 20 to 40% too narrow, by our tests, and can be under half the real one."]}, "run_times": {"this_property": ["r²SCAN+rVV10 finite-difference Γ-point phonons with their ground state (4 atoms, 392 k-points): 17 s on 16 vCPUs (AMD EPYC).", "r²SCAN DFPT permittivity and Born charges with their ground state (4 atoms, 392 k-points, further k-points of its own for the field's response): 1.8 min on 4 vCPUs (Intel Xeon 6975P-C).", "Together these used 12 vCPU-minutes."]}}